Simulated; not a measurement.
{"formula": "Sc2TeS2", "space_group": "Immm", "property": "point defect", "of": {"defect": "Te vacancy"}, "method": {"name": "HSE06 supercell at one k-point, with the atoms held where r²SCAN+rVV10 left them after a search in PBEsol, and corrected for its size", "program": "VASP 6.6.1, with our DFT code for the band gap and the permittivities, and pydefect 0.10.1 for the correction", "known_error": "Seven anion vacancies' levels were 0.5 eV from measured ones on average."}, "notes": ["Charges from +2 to 0 were calculated, in a supercell of 50 atoms whose images lie 10.9 Å apart. There, at one mean-value k-point, away from Γ, VASP relaxed six defect structures with PBEsol, and then, with r²SCAN+rVV10, the best at each charge that the defect held. A relaxation stops, often at its first step in the second functional, once it is predicted to gain under 4 meV more in the first or 8 meV in the second, and that gain is counted. One that runs out of steps may have up to 50 meV left. The size correction (after Kumagai and Oba) uses a static permittivity of 17 to 24 by axis.", "A shallow level's depth isn't the hybrid's own, since the model takes its mass and permittivity from the study in r²SCAN.", "The remaining notes are on the crystal's structure and ground state.", "Without spin–orbit coupling, a narrow gap in r²SCAN+rVV10 of a compound of Sb, Te, Hg or Tl can be too wide as well as too narrow."], "caution": "Some of these results are doubtful; see the notes after them.", "structure": {"cell": {"a": 3.9, "b": 5.079, "c": 12.531}, "sites": [["Sc", "4i", 0, 0, 0.1707], ["Te", "2b", 0, 0.5, 0.5], ["S", "4j", 0.5, 0, 0.3044]], "relaxed_in": "r²SCAN+rVV10", "starting_structure": "a calculated one, made by putting other elements into a structure from the Materials Project or the Crystallography Open Database and relaxing it with the learned potential PET-OMat"}, "values": {"host_band_gap_eV": 1.53, "stable_charges": [2, 1, 0], "further_charges_may_be_stable": true, "transition_levels": [{"charges": "+2/+1", "above_valence_band_eV": 1.43, "below_conduction_band_eV": 0.1, "kind": "shallow donor"}, {"charges": "+1/0", "above_valence_band_eV": 1.5, "below_conduction_band_eV": 0.03, "kind": "shallow donor"}]}, "ground_state": {"method": "r²SCAN+rVV10", "program": "our DFT code", "energy_above_hull_meV_per_atom": 25, "magnetic_order": "none"}, "notes_on_the_results": {"notes": ["VASP then ran HSE06 on two of the defect's structures and on the perfect cell, with the atoms held. Those are the states that were stable in r²SCAN or might become so, and the hybrid hasn't tested any other charge. The valence-band top is the perfect cell's highest level, moved by r²SCAN's step from its k-point to the true top, and the gap of 1.5 eV is HSE06's by our DFT code. These values leave out spin–orbit coupling, which narrows the ground state's gap by 0.08 eV.", "As the Fermi level rises through the gap, the defect's charge goes from +2 to +1, then 0. (+2/+1) is shallow: no deeper state of its electron was found, and a hydrogen-like model with a calculated band mass of 0.64 free-electron masses binds it by roughly 0.098 eV. (+1/0) is shallow: no deeper state of its electron was found, and a hydrogen-like model with a calculated band mass of 0.64 free-electron masses binds it by roughly 0.025 eV. No negative state was found to be stable in the gap.", "Counting from the valence-band top, the study from r²SCAN+rVV10's energies, in the same gap, has (+2/+1) shallow, about 0.098 eV from the conduction-band bottom by a hydrogen-like model; (+1/0) shallow, about 0.025 eV from the conduction-band bottom by a hydrogen-like model.", "At a charge of +2, its 4 nearest Sc (at first 2.89 Å away) move about 0.25 Å outwards.", "In HSE06 some of the charge is in a band at a charge of +1, so that state is left out.", "No run was made at a negative charge, since the search stops where PBEsol shows no level of the defect's own for more electrons, so such a state isn't ruled out.", "These further numbers aren't settled. A state at a charge of +1 isn't counted, since some of the charge is in a band. If it is counted, then by HSE06's own states, at +2 and +1, (+2/+1) lies 0.07 eV below the conduction-band bottom. The energy of so spread an electron depends on the cell. At its one k-point, the perfect crystal's lowest empty level lies 0.31 eV above the conduction-band bottom, and the electron gains up to 0.11 eV by exchange with itself."]}, "run_times": {"this_property": ["Our DFT code, r²SCAN single point, 2 runs (5 atoms): 5 s (72 k-points) and 12 s (320 k-points) on 4 vCPUs (AMD EPYC).", "Our DFT code, r²SCAN single point with band energies, 3 runs (5 atoms, 72 k-points): from 7 s (bands at 12 k-points) to 46 s (bands at 109 k-points) on 4 vCPUs, summing to 61 s.", "Our DFT code, HSE06 single point with band energies (5 atoms, 144 k-points, bands at 6 k-points): 1.8 min on 16 vCPUs (Intel Xeon).", "Our DFT code, r²SCAN single point with band energies (5 atoms, 243 k-points, bands at 4 k-points): 4 s on 4 vCPUs (AMD EPYC 9R45).", "Our DFT code, r²SCAN DFPT Γ-point phonons, permittivity and Born charges with their ground state (5 atoms, 144 k-points, 576-point k-mesh for the density and further k-points of its own for the field's response): 1.9 min on 4 vCPUs (Intel Xeon Platinum 8375C).", "pydefect, finite-size charge corrections, 6 runs: 2 to 4 s each on 4 vCPUs, summing to 15 s.", "Its runs, timed or not, include those on the perfect crystal, and the semilocal search for the defect's structures."]}}